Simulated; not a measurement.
{"formula": "Ra3TcO6", "space_group": "C2/m", "property": "relaxed structure and formation energy", "method": {"name": "r²SCAN", "program": "dft", "known_error": "On oxides and halides in our tests, it missed measured formation enthalpies by 0.07 eV per atom and volumes by 1% on average."}, "notes": ["A learned potential took the relaxation's first steps, and DFT finished it. No distortion of lower symmetry was looked for, except any that an order of spins or orbitals brings, so the crystal may be unstable against one.", "The values with spin–orbit coupling rest on a further run, with no atom moved and the spins started along c. All the others leave it out.", "The hull is built from a list of measured and predicted phases of these elements, in the same method. Most of those were relaxed by a learned potential and then loosely by DFT, which in a few left the potential's cell as it was.", "In our tests the cohesive energies of 22 transition metals missed by 0.4 eV per atom on average, and a compound carries its elements' errors in proportion.", "The density takes Tc's mass number as 98.", "A label such as Ra1 counts that element's sites, in the structure's order.", "The formation energy is relative to bcc Ra, hcp Tc and O₂ molecules.", "Our list of phases has no other structure of this formula, so none was compared.", "Nearly all the compounds of Ra from which the hull is built are copies of like elements' compounds, so a missing competing phase is likelier than usual.", "Its gap is called direct or indirect in the zone of the magnetic cell, which is twice as large as the crystal's primitive cell and folds its bands.", "r²SCAN can choose the wrong magnetic order, or give one to a crystal that really has none."], "caution": "Some of these results are doubtful; see the notes after them.", "structure": {"cell": {"a": 10.638, "b": 6.22, "c": 6.492, "beta": 123.51}, "sites": [["Ra", "2a", 0, 0, 0], ["Ra", "4i", 0.2396, 0, 0.722], ["Tc", "2d", 0, 0.5, 0.5], ["O", "4i", 0.3026, 0, 0.2196], ["O", "8j", 0.0543, 0.2775, 0.3491]], "relaxed_in": "r²SCAN", "before_relaxation": {"source": "a guess, made by putting other elements into another crystal's structure, with its cell estimated from like compounds, by learned potentials and a fit to DFT's volumes", "space_group": "C2/m", "cell": {"a": 10.578, "b": 6.158, "c": 6.386, "beta": 123.4}, "sites": [["Ra", "2a", 0, 0, 0], ["Ra", "4i", 0.2451, 0, 0.7306], ["Tc", "2d", 0, 0.5, 0.5], ["O", "4i", 0.2937, 0, 0.2055], ["O", "8j", 0.0558, 0.2765, 0.3477]]}}, "values": {"formation_energy_eV_per_atom": -2.379, "energy_above_hull_meV_per_atom": 0, "cohesive_energy_eV_per_atom": 5.15, "band_gap_eV": 0.07, "gap_is_direct": false, "least_direct_gap_eV": 0.24, "density_g_per_cm3": 8.09, "volume_Å3_per_atom": 17.91, "magnetic_order": "antiferromagnetic", "kind_of_order_is_decided_in_this_method": false, "net_moment_μB_per_formula_unit": 0.0, "formation_energy_with_spin_orbit_eV_per_atom": -2.381, "band_gap_with_spin_orbit_eV": 0.07, "dimensions_of_bonding": 3, "is_polar": false, "nearest_neighbours_Å": {"Tc–O": 1.87, "Ra–O": 2.65}, "neighbours": {"Ra1": "6 O (4 at 2.65 and 2 at 2.71 Å) [RaO₆ octahedron, angles 81 to 99°]", "Ra2": "9 O at 2.73 to 3.37 Å [1 more O at 3.67 Å]", "Tc": "6 O (2 at 1.87 and 4 at 1.96 Å) [TcO₆ octahedron]", "O1": "1 Tc at 1.87 Å and 4 Ra (1 at 2.71, 1 at 2.92 and 2 at 3.19 Å)", "O2": "1 Tc at 1.96 Å and 4 Ra (3 at 2.65 to 2.84 and 1 at 3.37 Å)"}, "shortest_distances_of_other_pairs_Å": {"Ra–Tc": 3.76, "Ra–Ra": 3.85}, "lowest_mixture_of_other_formulas": [{"formula": "Ra3Tc2O9", "space_group": "R-3m", "share_of_atoms": 0.7, "formation_energy_eV_per_atom": -2.293, "structure_is_by_analogy": true}, {"formula": "RaO", "space_group": "Fm-3m", "share_of_atoms": 0.3, "formation_energy_eV_per_atom": -2.527, "structure_is_by_analogy": true}], "energy_above_that_mixture_meV_per_atom": -16}, "notes_on_the_results": {"notes": ["Through its 6 O, Ra1 shares faces with 2 Ra, edges with 6 Ra, and corners with 6 Tc. Through its 9 O, Ra2 shares faces with 2 Ra and 2 Tc, edges with 7 Ra and 1 Tc, and corners with 6 Ra and 1 Tc. Through its 6 O, Tc shares faces with 4 Ra, edges with 2 Ra, and corners with 8 Ra.", "The relaxed crystal is itself among the listed phases, one built by analogy with a form of Ba₃TcO₆.", "Technetium and radium have no stable isotopes, so this crystal is radioactive.", "The magnetic order is undecided, since the lowest states are too close to rank with confidence.", "In its magnetic order, a distortion shifts atoms by up to 0.02 Å, which is averaged out in the structure that is given.", "Spin–orbit coupling changes the gap by at most a third, and on average narrows the direct gaps by under a third of the least one, so the bands are taken not to be inverted by it.", "Without a U, the gap in r²SCAN of a compound with moments on an open d shell can be several times too narrow."]}, "run_times": {"relaxation_and_ground_state": ["The learned potential PET-MAD, first guess at the structure, which DFT may not use (10 atoms): 13 s on 4 vCPUs (Intel Xeon).", "r²SCAN single point, 7 runs (10 atoms): from 10 s (5×5×5 k-mesh, light settings) to 57 s (5×5×5 k-mesh, spin-polarised, light settings) on 4 vCPUs, summing to 3.9 min.", "r²SCAN single point, 10 runs (spin-polarised): from 14 s (10 atoms, 200 k-points, light settings) to 2.2 min (40 atoms, 50 k-points, light settings) on 16 vCPUs, summing to 7.8 min.", "r²SCAN relaxation, 2 runs (spin-polarised): 2.8 min (10 atoms, 6×6×6 k-mesh, 10 steps) and 6.4 min (20 atoms, 108 k-points, 6 steps) on 16 vCPUs (Intel Xeon).", "r²SCAN single point with band energies, 4 runs (20 atoms, spin-polarised): from 73 s (80 k-points, bands at 14 k-points) to 6.8 min (256 k-points, bands at 334 k-points) on 16 vCPUs (Intel Xeon), summing to 16 min.", "r²SCAN+SOC single point with band energies, 2 runs (20 atoms, 80 k-points): 5.1 min (bands at 14 k-points) and 27 min (with a search for the band edges over many further k-points) on 16 vCPUs (AMD EPYC).", "Together these used 18 vCPU-hours."]}}